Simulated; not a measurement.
{"formula": "BaCdS2", "space_group": "Pnma", "property": "Seebeck coefficient against doping and temperature", "of": {"carriers": "electrons"}, "method": {"name": "Boltzmann equation at a constant relaxation time, on r²SCAN's bands with spin–orbit coupling and without rVV10", "program": "The DFT code and BoltzTraP2 26.3.1", "known_error": "In our only tests with gaps over 1 eV in r²SCAN, on three oxides and TiCoSb, whose gaps reach 2.2 eV, it fell short of all 14 measured coefficients, typically by a third. Our checks add no k-points between the lines that a note describes, so a value can occasionally be off by several times what they show, above all where many bands cross near an edge, as in a supercell."}, "notes": ["Each mass is that of one parabolic band with as many electrons and the same conductivity or Seebeck coefficient.", "The values without an axis are for grains of all orientations side by side.", "While one sign of carrier conducts, the coefficient depends on how the relaxation time changes with energy, and not on its length. The second set of values has scattering in proportion to the density of states, which in doped crystals missed measurements by more, nearly always falling short, and sometimes had the wrong sign.", "The highest power factor is sought among the dopings of 10¹⁷ to 10²¹ per cm³ that give the coefficient the carriers' own sign, and leave the Fermi level within 0.5 eV of the gap.", "Doping only moves the Fermi level in the static crystal's bands, which is crude at 10²¹ per cm³. Phonon drag and polarons are left out, and whether the crystal can be so doped or so heated isn't calculated.", "The remaining notes are on the crystal's structure and ground state.", "The gap in r²SCAN+rVV10 is typically 20 to 30% too narrow, by our tests."], "caution": "Some of these results are doubtful; see the notes after them.", "values": {"net_doping_per_cm3": [1e+18, 1e+19, 1e+20, 1e+21], "seebeck_coefficient_microvolt_per_K": {"300 K": [-355, -171, -52, null], "600 K": [-451, -258, -104, null], "900 K": [-515, -320, -150, null]}, "seebeck_coefficient_with_scattering_by_density_of_states_microvolt_per_K": {"300 K": [-305, -125, -19, null], "600 K": [-391, -199, -43, null], "900 K": [-443, -247, -74, null]}, "seebeck_coefficient_by_axis_microvolt_per_K": {"a": {"300 K": [-357, -173, -56, null], "600 K": [-457, -265, -115, null], "900 K": [-528, -333, -167, null]}, "b": {"300 K": [-356, -172, -53, null], "600 K": [-453, -260, -106, null], "900 K": [-518, -323, -154, null]}, "c": {"300 K": [-351, -166, -44, null], "600 K": [-438, -244, -79, null], "900 K": [-486, -290, -107, null]}}, "conductivity_over_relaxation_time_1e18_per_ohm_m_s": {"300 K": [0.079, 0.77, 6.3, null], "600 K": [0.071, 0.7, 5.9, null], "900 K": [0.062, 0.61, 5.3, null]}, "conductivity_over_relaxation_time_by_axis_1e18_per_ohm_m_s": {"a": {"300 K": [0.084, 0.82, 7.1, null], "600 K": [0.078, 0.77, 6.8, null], "900 K": [0.071, 0.7, 6.5, null]}, "b": {"300 K": [0.094, 0.92, 7.7, null], "600 K": [0.086, 0.84, 7.2, null], "900 K": [0.076, 0.75, 6.6, null]}, "c": {"300 K": [0.059, 0.56, 4.1, null], "600 K": [0.05, 0.48, 3.6, null], "900 K": [0.04, 0.39, 2.9, null]}}, "fermi_level_above_the_conduction_band_bottom_eV": {"300 K": [-0.04, 0.03, 0.2, null], "600 K": [-0.14, -0.01, 0.18, null], "900 K": [-0.27, -0.08, 0.15, null]}, "conductivity_mass_in_electron_masses": {"300 K": [0.36, 0.37, 0.45, null], "600 K": [0.4, 0.4, 0.48, null], "900 K": [0.45, 0.46, 0.53, null]}, "seebeck_mass_in_electron_masses": {"300 K": [0.34, 0.34, 0.38, null], "600 K": [0.36, 0.36, 0.41, null], "900 K": [0.39, 0.4, 0.44, null]}, "highest_power_factor_over_relaxation_time_1e10_W_per_m_K2_s": {"300 K": 2.3, "600 K": 6.5, "900 K": 12}, "doping_at_that_power_factor_per_cm3": {"300 K": 2e+19, "600 K": 6e+19, "900 K": 2e+20}, "seebeck_coefficient_at_that_power_factor_microvolt_per_K": {"300 K": -135, "600 K": -128, "900 K": -115}, "gap_of_these_bands_eV": 2.15}, "structure": {"cell": {"a": 7.244, "b": 4.19, "c": 13.868}, "sites": [["Ba", "4c", 0.1297, 0.25, 0.1419], ["Cd", "4c", 0.3864, 0.25, 0.8915], ["S", "4c", 0.1113, 0.25, 0.7453], ["S", "4c", 0.2327, 0.25, 0.4762]], "relaxed_in": "r²SCAN+rVV10", "starting_structure": "a measured one from the Crystallography Open Database"}, "ground_state": {"method": "r²SCAN+rVV10", "program": "dft", "energy_above_hull_meV_per_atom": 12, "magnetic_order": "none"}, "notes_on_the_results": {"notes": ["The bands have a gap of 2.15 eV, against a gap of 2.15 eV without spin–orbit coupling.", "The sums count the calculated bands' states within 1.2 eV of the band edges, with BoltzTraP2's limit on the Fermi function's argument (fd._FD_XMAX) set to 60. For the second set, our script finds the mean squared velocity at each energy in bins of 0.005 meV, on up to eight randomly shifted k-meshes.", "BoltzTraP2 interpolated the bands from 413 k-points that symmetry leaves distinct, and misses further points near the edges by about 1 meV. The crystal's lattice planes lie up to 13.9 Å apart, so each k-point near a band edge was put on a line of 12 across the zone, at right angles to those planes. As a check, the sums were repeated with lines of half as many, and with a Fourier series that is smoother from one line to the next, each time with other random shifts. That changes the given tables of Seebeck coefficients and conductivities by 1% or less, with a coefficient's size taken as at least 86 μV/K and at most 500.", "A null Seebeck coefficient at one doping is where the Fermi level would lie over 0.5 eV beyond the gap, which wasn't calculated.", "The remaining notes are on the crystal's structure and ground state.", "Learned potentials relaxed some other structures of this formula and put them higher, and DFT didn't calculate them, so one may still be lower."]}, "run_times": {"this_property": ["r²SCAN single point, 2 runs (16 atoms): 11 s (24 k-points) and 29 s (135 k-points) on 4 vCPUs (AMD EPYC).", "r²SCAN single point with band energies (16 atoms, 24 k-points, bands at 44 k-points): 11 s on 16 vCPUs (AMD EPYC).", "r²SCAN single point with band energies (16 atoms, 24 k-points, bands at 4 k-points): 13 s on 4 vCPUs (AMD EPYC).", "r²SCAN+SOC single point with band energies, 3 runs (16 atoms, 24 k-points): from 24 s (bands at 30 k-points) to 67 s (bands at 119 k-points) on 16 vCPUs (AMD EPYC), summing to 2.5 min.", "r²SCAN+SOC single point with band energies (16 atoms, 24 k-points, bands at 193 k-points): 3.7 min on 16 vCPUs (Intel Xeon).", "BoltzTraP2, band interpolation and Boltzmann transport, 3 runs (16 atoms, 17 bands): from 19 s (413 irreducible k-points) to 22 s (338 irreducible k-points) on 4 vCPUs (AMD EPYC), summing to 61 s.", "Together these used 1.8 vCPU-hours."]}}